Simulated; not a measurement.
{"formula": "Mg2InCr3S8", "space_group": "R-3m", "property": "magnetic ordering temperature, exchange couplings and magnons", "method": {"name": "r²SCAN fit to collinear orders' energies, with a classical Monte Carlo", "program": "The DFT code and UppASD 6.0.2", "known_error": "On insulators in our tests, it came within a quarter of the measured ordering temperature for 8 of 17, and was mostly too high."}, "notes": ["The couplings are from the energies of collinear orders, with the relaxed crystal held. 14 runs were made, in cells of up to 28 atoms. The k-meshes have 18 to 50 points.", "The magnons are from linear spin-wave theory without anisotropy.", "The Curie–Weiss temperature is much rougher than an ordering temperature, and can have the wrong sign where couplings compete.", "A coupling's neighbours are the number of such pairs that an atom of its first site has, on average.", "With the same couplings, quantum spins S would have mean-field and Curie–Weiss temperatures (S + 1)/S times as large as these classical ones.", "For Cr, Mn, Fe and Ni, r²SCAN's couplings are about 1.2 to 2.2 times too strong (judging by Alaei et al., arXiv:2504.15764). Classical spins order too low, which partly hides that in the temperature.", "The remaining notes are on the crystal's structure and ground state.", "r²SCAN can choose the wrong magnetic order, or give one to a crystal that really has none."], "caution": "The crystal's structure or ground state is in some doubt; see the notes after the results.", "structure": {"cell": {"a": 7.269, "c": 18.119}, "sites": [["Mg", "6c", 0, 0, 0.3748], ["In", "3a", 0, 0, 0], ["Cr", "9d", 0.5, 0, 0.5], ["S", "6c", 0, 0, 0.2376], ["S", "18h", 0.1556, 0.8444, 0.0933]], "relaxed_in": "r²SCAN", "starting_structure": "a calculated one from the Materials Project"}, "values": {"neel_temperature_K": 100, "mean_field_temperature_K": 169, "curie_weiss_temperature_K": 117, "model_keeps_the_order": true, "magnon_bandwidth_meV": 47, "fastest_magnon_speed_km_per_s": 4.1, "slowest_magnon_speed_km_per_s": 3.4, "mean_spins_with_what_they_induce_μB": {"Cr": 3.0}, "chief_couplings": [{"pair": "Cr–Cr", "distance_Å": 3.63, "neighbours": 4, "spins": "parallel", "J_meV": 10.7}, {"pair": "Cr–Cr", "distance_Å": 6.39, "neighbours": 4, "spins": "opposed", "J_meV": -1.0}, {"pair": "Cr–Cr", "distance_Å": 7.27, "neighbours": 4, "spins": "parallel", "J_meV": -1.3}, {"pair": "Cr–Cr", "distance_Å": 7.27, "neighbours": 2, "spins": "parallel", "J_meV": -0.3}, {"pair": "Cr–Cr", "distance_Å": 7.35, "neighbours": 2, "spins": "opposed", "J_meV": -0.8}, {"pair": "Cr–Cr", "distance_Å": 7.35, "neighbours": 4, "spins": "opposed", "J_meV": -0.3}]}, "ground_state": {"method": "r²SCAN", "program": "dft", "energy_above_hull_meV_per_atom": 18, "magnetic_order": "antiferromagnetic"}, "notes_on_the_results": {"notes": ["They are fitted to E = −Σ J e·e over pairs of unit vectors, so a positive J favours parallel spins. There are 7 couplings, out to 7.4 Å, which take in those of longer bonds. Of the couplings, 1 is too small to tell from none, and taken as none. The fit misses the energies by 0.22 meV per spin, where those energies span 33 meV per spin.", "All of one atom's couplings add up to: Cr +43.7 meV. In such a sum each counts as positive where it favours this order. In the model, parallel spins lie 6.8 meV per spin above this order, with the structure held.", "In the model this order is stable against every small turn, so no spiral, canting or other order lies lower.", "The remaining notes are on the crystal's structure and ground state.", "Without a U, the gap in r²SCAN of a compound with moments on an open d shell can be several times too narrow."]}, "run_times": {"this_property": ["r²SCAN single point, 4 runs (spin-polarised): from 18 s (14 atoms, 50 k-points) to 28 s (28 atoms, 25 k-points) on 4 vCPUs (AMD EPYC), summing to 94 s.", "r²SCAN single point, 10 runs (28 atoms, spin-polarised): from 11 s (18 k-points) to 24 s (24 k-points) on 16 vCPUs (AMD EPYC), summing to 2.3 min.", "UppASD, classical Heisenberg Monte Carlo temperature scan with the model's ground state and spin waves (6 spins and 60 couplings per cell, supercells of some thousands of spins): 17 s on 16 vCPUs (Intel Xeon).", "Together these used 48 vCPU-minutes."]}}